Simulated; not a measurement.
{"formula": "MgInGaO4", "space_group": "R3m", "property": "infrared spectrum", "method": {"name": "r²SCAN, from the harmonic vibrations at Γ and the Born charges", "program": "dft", "known_error": "In our tests of r²SCAN on 200 measured infrared and Raman lines of 41 crystals, half of the frequencies were within 1.6% and nine in ten within 7%, soft ones worst, but no intensity was compared with a measurement."}, "notes": ["By symmetry, the optical modes are 6A1 + 6E, seen in both Raman and infrared spectra.", "Only a few kinds of bond are examined in naming a mode's motion, so it may also stretch others.", "The lines are at their harmonic, transverse frequencies. Stability away from Γ wasn't calculated. Intensities are areas, averaged over directions and for a mole of the formula as it's written. A relative one has the largest as 100. Brackets give the direction of the field that is absorbed. Only the main shares of the kinetic energy are given.", "The remaining notes are on the crystal's structure and ground state.", "The gap in r²SCAN is typically 20 to 30% too narrow, by our tests."], "caution": "Some of these results are doubtful; see the notes after them.", "structure": {"cell": {"a": 3.337, "c": 25.276}, "sites": [["Mg", "3a", 0, 0, 0], ["In", "3a", 0, 0, 0.2136], ["Ga", "3a", 0, 0, 0.4279], ["O", "3a", 0, 0, 0.0917], ["O", "3a", 0, 0, 0.3507], ["O", "3a", 0, 0, 0.504], ["O", "3a", 0, 0, 0.9212]], "relaxed_in": "r²SCAN", "starting_structure": "a calculated one, made by putting other elements into a structure from the Materials Project or the Crystallography Open Database and relaxing it with the learned potential PET-OMat"}, "values": {"infrared_active_lines": 12, "strongest_line_cm-1": 523, "its_intensity_km_per_mol": 1285, "total_intensity_km_per_mol": 4164, "highest_polar_longitudinal_frequency_cm-1": 683, "lines": [{"frequency_cm-1": 104, "symmetry": "E (⊥ c)", "relative_intensity": 0, "raman_active": true, "kinetic_energy": "In 43%, Ga 33%, O 16%"}, {"frequency_cm-1": 190, "symmetry": "A1 (∥ c)", "relative_intensity": 10, "raman_active": true, "kinetic_energy": "In 46%, O 30%, Ga 24%"}, {"frequency_cm-1": 196, "symmetry": "E (⊥ c)", "relative_intensity": 0, "raman_active": true, "kinetic_energy": "Mg 48%, Ga 28%, O 24%"}, {"frequency_cm-1": 325, "symmetry": "A1 (∥ c)", "relative_intensity": 4, "raman_active": true, "kinetic_energy": "Mg 70%, O 20%", "motion": "stretches Mg–O"}, {"frequency_cm-1": 355, "symmetry": "E (⊥ c)", "relative_intensity": 93, "raman_active": true, "kinetic_energy": "O 85%"}, {"frequency_cm-1": 358, "symmetry": "E (⊥ c)", "relative_intensity": 17, "raman_active": true, "kinetic_energy": "O 97%"}, {"frequency_cm-1": 370, "symmetry": "A1 (∥ c)", "relative_intensity": 60, "raman_active": true, "kinetic_energy": "O 59%, Ga 41%"}, {"frequency_cm-1": 523, "symmetry": "E (⊥ c)", "relative_intensity": 100, "raman_active": true, "kinetic_energy": "O 76%, Mg 15%", "motion": "stretches Ga–O"}, {"frequency_cm-1": 537, "symmetry": "A1 (∥ c)", "relative_intensity": 37, "raman_active": true, "kinetic_energy": "O 86%"}, {"frequency_cm-1": 563, "symmetry": "E (⊥ c)", "relative_intensity": 2, "raman_active": true, "kinetic_energy": "O 79%, Mg 18%", "motion": "stretches Mg–O"}, {"frequency_cm-1": 598, "symmetry": "A1 (∥ c)", "relative_intensity": 0, "raman_active": true, "kinetic_energy": "O 93%"}, {"frequency_cm-1": 669, "symmetry": "A1 (∥ c)", "relative_intensity": 0, "raman_active": true, "kinetic_energy": "O 88%", "motion": "stretches Ga–O"}]}, "ground_state": {"method": "r²SCAN", "program": "dft", "energy_above_hull_meV_per_atom": 30, "magnetic_order": "none"}, "notes_on_the_results": {"notes": ["The second strongest line, at 355 cm⁻¹, is 93% as strong as the strongest, so a small error could make them change places.", "The Born charges, as means over directions and each element's atoms, are 1.98 for Mg, 3.19 for In, 2.95 for Ga and −2.03 for O."]}, "run_times": {"this_property": ["r²SCAN DFPT Γ-point phonons, permittivity and Born charges with their ground state (7 atoms, 256 k-points, further k-points of its own for the field's response): 24 s on 16 vCPUs (Intel Xeon)."]}}